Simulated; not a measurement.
{"formula": "PmMo3(BO3)4", "space_group": "R32", "property": "relaxed structure and formation energy", "method": {"name": "r²SCAN+U (U = 2.7 eV on Mo)", "program": "our DFT code", "known_error": "On oxides and halides with a U in our tests, it missed measured formation enthalpies by 0.03 eV per atom and volumes by 1% on average. Its competing phases and elements may have used any of our builds. Put on one zero, their energies agreed within 0.13 meV per atom in nine of ten, but about one magnetic run in fifty ended in another state."}, "notes": ["A learned potential took the relaxation's first steps, and DFT finished it. No distortion of lower symmetry was looked for, except any that an order of spins or orbitals brings, so the crystal may be unstable against one.", "The hull is built from a list of measured and predicted phases of these elements, in the same method. Most of those were relaxed by a learned potential and then loosely by DFT, which in a few left the potential's cell as it was.", "The energies of the metals with a U, and of O₂, F₂ and Cl₂, each have a shift that is fitted to measured formation enthalpies.", "The density takes Pm's mass number as 145.", "A label such as B1 counts that element's sites, in the structure's order.", "Our list of phases has no other structure of this formula, so none was compared.", "Pm is calculated as trivalent, with its 4f electrons held in the core, so their moment and levels are left out. Its PAW file is pslibrary's, regenerated with an added f projector that was set by agreement with VASP.", "Promethium has no stable isotope, so this crystal is radioactive.", "Its gap is called direct or indirect in the zone of the magnetic cell, which is twice as large as the crystal's primitive cell and folds its bands.", "The gap in r²SCAN+U may be too narrow, but a U on Mo or W can also open a gap in a crystal that is really a metal.", "r²SCAN+U can choose the wrong magnetic order, or give one to a crystal that really has none."], "caution": "Some of these results are doubtful; see the notes after them.", "values": {"formation_energy_eV_per_atom": -2.606, "energy_above_hull_meV_per_atom": 32, "band_gap_eV": 4.25, "gap_is_direct": false, "least_direct_gap_eV": 4.29, "density_g_per_cm3": 4.97, "volume_Å3_per_atom": 11.15, "magnetic_order_without_4f_moments": "antiferromagnetic", "kind_of_order_is_decided_in_this_method": true, "net_moment_without_4f_moments_μB_per_formula_unit": 0.0, "dimensions_of_bonding": 3, "is_polar": false, "nearest_neighbours_Å": {"B–O": 1.37, "Mo–O": 2.11, "Pm–O": 2.42}, "neighbours": {"Pm": "6 O at 2.42 Å [distorted PmO₆ trigonal prism; 6 more O at 3.25 Å]", "Mo": "6 O (2 at 2.11, 2 at 2.13 and 2 at 2.14 Å) [MoO₆ octahedron, angles 78 to 102°]", "B1 and B2": "3 O at 1.37 to 1.38 Å", "O1 and O2": "1 B at 1.37 to 1.38 Å and 2 Mo at 2.13 to 2.14 Å", "O3": "1 B at 1.37 Å, 1 Mo at 2.11 Å (B–O–Mo 129°) and 1 Pm at 2.42 Å"}, "shortest_distances_of_other_pairs_Å": {"Mo–Mo": 3.32, "Pm–Mo": 3.93}, "lowest_mixture_of_other_formulas": [{"formula": "MoBO3", "space_group": "R-3c", "share_of_atoms": 0.75, "formation_energy_eV_per_atom": -2.383, "structure_is_by_analogy": true}, {"formula": "PmBO3", "space_group": "C2/c", "share_of_atoms": 0.25, "formation_energy_eV_per_atom": -3.402, "structure_is_by_analogy": true}], "energy_above_that_mixture_meV_per_atom": 32}, "structure": {"cell": {"a": 9.822, "c": 8.009}, "sites": [["Pm", "3a", 0, 0, 0], ["Mo", "9d", 0.5509, 0, 0], ["B", "3b", 0, 0, 0.5], ["B", "9e", 0.4467, 0, 0.5], ["O", "9e", 0.5874, 0, 0.5], ["O", "9e", 0.8605, 0, 0.5], ["O", "18f", 0.0212, 0.2113, 0.1748]], "relaxed_in": "r²SCAN+U (U = 2.7 eV on Mo)", "before_relaxation": {"source": "a calculated one from the Alexandria database", "space_group": "R32", "cell": {"a": 9.929, "c": 8.164}, "sites": [["Pm", "3a", 0, 0, 0], ["Mo", "9d", 0.5479, 0, 0], ["B", "3b", 0, 0, 0.5], ["B", "9e", 0.4503, 0, 0.5], ["O", "9e", 0.5905, 0, 0.5], ["O", "9e", 0.8609, 0, 0.5], ["O", "18f", 0.0174, 0.2079, 0.1744]]}}, "notes_on_the_results": {"notes": ["Through its 6 O, Pm shares corners with 6 Mo and 6 B. Through its 6 O, Mo shares edges with 2 Mo, and corners with 2 Pm and 6 B. Through its 3 O, B1 shares corners with 6 Mo. Through its 3 O, B2 shares corners with 2 Pm and 4 Mo.", "The formation energy is relative to double hcp Pm, Mo's fitted energy, α-rhombohedral B and O₂'s fitted energy.", "Holding 4f in the core leaves false steps in formation energy from one lanthanide to the next. In our tests against measurement, and relative to La₂O₃, the sesquioxides in plain r²SCAN are bound too weakly by 0.4 eV for each Pr, 0.25 for Nd and 0.1 for Sm, and too strongly by up to 0.1 for Tb to Er and 0.2 for Tm. Gd's and Lu's, with 4f in the valence, are 0.15 and 0.2 too weak on that scale. The steps are smaller in alloys. The energy above the hull mostly cancels these steps. A frozen 4f shell overstates the lanthanides' contraction. In our r²SCAN tests against measured cells, insulators' volumes were typically 2% too large with Pr or Nd and 1 to 2% too small with Dy to Tm, against 0.5% too large with Y, La or Lu. In r²SCAN+U, our DFT code puts Mo₂O₃, of which our lists have no measured sample, 0.2 eV per Mo below a mixture of Mo and MoO₂, with the metal at its fitted energy. VASP, whose U acts on other orbitals, puts it 0.1 eV above. So the energy of a reaction in which trivalent Mo changes its valence is unsure by a few tenths of an eV per Mo, which can bear on the energy above the hull.", "Occupations of the d shells' natural orbitals, out of 1 for each spin, with U = 2.7 eV on Mo: Mo, majority 0.99 × 2, 0.98, 0.28, 0.27 and minority 0.24 × 2, 0.09, 0.08 × 2.", "A U works against bonds between atoms of Mo or W, and favours moments in their place. In our tests the U stretched the Mo–Mo pairs of four halides 0.6 to 0.7 Å beyond their measured lengths, which r²SCAN alone missed by 0.2 to 0.3. It stretched two other crystals' by 0.2, and left several as they were. In this crystal, atoms of Mo or W have moments, and their polyhedra share edges or faces. Not all such neighbours really bond. But if these do, their moments, their couplings and the gap may be false, and a form with shorter bonds may be more stable. An oxide may also seem much more stable than it is: of 36 with such moments, the U lowered the energy above the hull in 28, and by over 100 meV per atom in 11."]}, "run_times": {"relaxation_and_ground_state": ["The learned potential PET-OMat, first guess at the structure, which DFT may not use (20 atoms): 11 s on 4 vCPUs (AMD EPYC).", "Our DFT code, r²SCAN+U single point, 5 runs (spin-polarised): from 7 s (20 atoms, 28 k-points, light settings) to 21 s (40 atoms, 16 k-points, light settings) on 4 vCPUs (AMD EPYC), summing to 60 s.", "Our DFT code, r²SCAN+U single point, 8 runs (spin-polarised): from 8 s (40 atoms, 16 k-points, light settings) to 26 s (40 atoms, 108 k-points) on 16 vCPUs (AMD EPYC), summing to 99 s.", "Our DFT code, r²SCAN+U relaxation, 3 runs (spin-polarised): from 13 s (20 atoms, 54 k-points, 6 steps) to 19 s (40 atoms, 24 k-points, 6 steps) on 16 vCPUs (AMD EPYC), summing to 46 s.", "Our DFT code, r²SCAN+U single point (20 atoms, 28 k-points, light settings): 5 s on 4 vCPUs (AMD EPYC).", "Our DFT code, r²SCAN+U single point with band energies, 3 runs (40 atoms, 108 k-points, spin-polarised): from 38 s (bands at 30 k-points) to 2.1 min (bands at 60 k-points) on 16 vCPUs, summing to 4.0 min.", "Together these used 1.8 vCPU-hours."]}}